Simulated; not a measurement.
{"formula": "MoO2", "space_group": "Fm-3m", "property": "phonon spectrum", "method": {"name": "harmonic phonons by finite displacements in r²SCAN+U", "program": "The DFT code for the forces and phonopy 4.13 for the interpolation, with our own scripts for the force constants and sums", "known_error": "In our tests of r²SCAN on magnetic insulators, mostly with a U, the highest optical frequency at Γ, without any longitudinal shift, was typically 1% from the measured one and at worst 35% (17 crystals), and the entropy, which lacks the spins' part, up to 22% too low (4)."}, "notes": ["The force constants are from frozen waves at 16 distinct wavevectors, on a superlattice that is at least 20 Å across.", "The LO–TO splitting is from Born charges and ε∞ found by perturbation theory with PBEsol+U, on the crystal as relaxed in PBEsol+U, with a U of 4.38 eV on Mo, so the longitudinal modes and the highest frequency are less sure than the rest.", "The optical frequencies at Γ are without the shift of the longitudinal modes.", "The sums over the modes are given whether or not the crystal survives to each temperature, and leave out anharmonicity, thermal expansion and the spins' part.", "An instability between the calculated wavevectors could be missed, as could a weak one to a uniform strain.", "The Debye temperature is that of a Debye spectrum with the same mean frequency, and can lie far from the usual one, which rests on the sound waves.", "The dispersion's lines are in the reciprocal axes of the conventional cell, and run from Γ up to the wave that doubles the primitive cell. A point with * is interpolated, which is least sure for the lowest branches, and can make a real mode imaginary. At ζ = 0 the longitudinal modes have their shift for that direction.", "The remaining notes are on the crystal's structure and ground state.", "The gap in r²SCAN+U may be too narrow, but a U on Mo or W can also open a gap in a crystal that is really a metal.", "r²SCAN+U can choose the wrong magnetic order, or give one to a crystal that really has none."], "caution": "The crystal's structure or ground state is in some doubt; see the notes after the results.", "structure": {"cell": {"a": 4.938}, "sites": [["Mo", "4a", 0, 0, 0], ["O", "8c", 0.25, 0.25, 0.25]], "relaxed_in": "r²SCAN+U (U = 2.7 eV on Mo)", "starting_structure": "a calculated one from the Alexandria database"}, "values": {"has_imaginary_modes": false, "highest_frequency_cm-1": 697, "optical_frequencies_at_gamma_cm-1": [425, 425, 425, 607, 607, 607], "highest_longitudinal_frequency_at_gamma_cm-1": 633, "frequencies_at_zone_boundary_cm-1": {"L": [190, 190, 297, 492, 492, 538, 552, 552, 587], "X": [209, 209, 268, 367, 414, 414, 600, 600, 697]}, "dispersion_cm-1": {"(ζ, 0, 0)": {"ζ = 0": [0, 0, 0, 425, 425, 607, 607, 607, 633], "ζ = 1/4*": [76, 76, 151, 416, 416, 579, 609, 609, 655], "ζ = 1/2*": [148, 148, 271, 396, 396, 493, 610, 610, 678], "ζ = 3/4*": [195, 195, 344, 360, 404, 404, 605, 605, 690], "ζ = 1": [209, 209, 268, 367, 414, 414, 600, 600, 697]}, "(ζ, ζ, 0)": {"ζ = 0": [0, 0, 0, 425, 425, 607, 607, 607, 633], "ζ = 1/4*": [107, 126, 191, 410, 445, 569, 592, 613, 644], "ζ = 1/2*": [190, 204, 295, 398, 458, 502, 544, 610, 652], "ζ = 3/4*": [206, 260, 270, 346, 420, 463, 571, 602, 684], "ζ = 1": [209, 209, 268, 367, 414, 414, 600, 600, 697]}, "(ζ, ζ, ζ)": {"ζ = 0": [0, 0, 0, 425, 425, 607, 607, 607, 633], "ζ = 1/8*": [78, 78, 118, 428, 428, 597, 604, 604, 640], "ζ = 1/4*": [142, 142, 220, 438, 438, 566, 594, 594, 632], "ζ = 3/8*": [179, 179, 282, 469, 469, 543, 570, 570, 601], "ζ = 1/2": [190, 190, 297, 492, 492, 538, 552, 552, 587]}}, "density_of_states": {"bin_width_cm-1": 40, "percent_of_modes": [0, 0, 1, 2, 9, 8, 5, 7, 3, 3, 13, 7, 6, 5, 9, 12, 7, 2]}, "mean_frequency_cm-1": 424, "mean_frequency_by_element_cm-1": {"Mo": 248, "O": 512}, "debye_temperature_of_the_mean_frequency_K": 814, "widest_gap_cm-1": 0, "zero_point_energy_meV_per_atom": 78.9, "vibrational_free_energy_meV_per_atom": {"50 K": 79, "100 K": 78, "200 K": 73, "298 K": 62, "600 K": -5, "1000 K": -148}, "vibrational_entropy_J_per_K_mol_atoms": {"50 K": 0.3, "100 K": 2.0, "200 K": 7.8, "298 K": 13.8, "600 K": 28.1, "1000 K": 40.1}, "isochoric_heat_capacity_J_per_K_mol_atoms": {"50 K": 0.9, "100 K": 4.7, "200 K": 12.6, "298 K": 17.5, "600 K": 22.7, "1000 K": 24.1}, "isochoric_specific_heat_at_298_K_J_per_g_K": 0.411, "mean_on_site_force_constant_N_per_m": {"Mo": 398, "O": 261}, "rms_displacement_along_one_axis_at_298_K_Å": {"Mo": 0.045, "O": 0.057}, "rms_displacement_along_one_axis_at_0_K_Å": {"Mo": 0.028, "O": 0.047}}, "measured": ["Measured on MoO2 (P21/c): heat capacity 55.98 J/(mol K) (298 K).", "Measured on MoO2 (P21/c): heat capacity 56 J/(mol K) (298 K).", "Measured on MoO2 (monoclinic, P21/c): highest zone-centre phonon 740 cm⁻¹ (film, Raman spectroscopy).", "Measured on MoO2 (P21/c): standard entropy 46.28 J/(mol K) (298 K).", "Measured on MoO2 (P21/c): standard entropy 46.3 J/(mol K) (298 K).", "Measured on MoO2 (P21/c): standard entropy 46.3 J/(mol K), or 15.4 J/(K·mol of atoms) (298 K)."], "ground_state": {"method": "r²SCAN+U", "program": "dft", "energy_above_hull_meV_per_atom": 0, "magnetic_order": "ferromagnetic"}, "notes_on_the_results": {"notes": ["The zone's boundary is listed only where a wave doubles the cell. The softest mode there has 96% of its kinetic energy on Mo, and moves the atoms mostly across the wavevector. Mo moves furthest.", "The spectrum has no gap wider than 6 cm⁻¹.", "The forces are those of its calculated ferromagnetic order at 0 K.", "The remaining notes are on the crystal's structure and ground state.", "A U works against bonds between atoms of Mo or W, and favours moments in their place: in our tests with r²SCAN, it removed the pairs of MoO₂'s measured structure, and took the real La₂Mo₂O₇ from 9 to 67 meV per atom above the hull. Here such atoms have moments and lie near enough to bond, so those moments, the structure and any gap may be false, and the crystal may seem more stable than it is."]}, "run_times": {"this_property": ["r²SCAN+U single point, 6 runs (spin-polarised): from 7 s (3 atoms, 864 k-points) to 38 s (6 atoms, 432 k-points) on 4 vCPUs (AMD EPYC), summing to 2.8 min.", "r²SCAN+U single point, 35 runs (spin-polarised): from 13 s (9 atoms, 288 k-points) to 42 s (18 atoms, 144 k-points) on 16 vCPUs (AMD EPYC), summing to 16 min.", "PBEsol+U single point, 5 runs (3 atoms, spin-polarised): from 4 s (7×7×7 k-mesh) to 7 s (11×11×11 k-mesh) on 4 vCPUs (AMD EPYC), summing to 28 s.", "PBEsol+U search for the lowest filling of the orbitals, 2 runs (3 atoms, 5×5×5 k-mesh, spin-polarised, light settings): 2 s each on 4 vCPUs (AMD EPYC).", "PBEsol+U relaxation (3 atoms, 7×7×7 k-mesh, spin-polarised, 5 steps): 8 s on 4 vCPUs (AMD EPYC).", "PBEsol+U single point with band energies, 3 runs (3 atoms, 11×11×11 k-mesh, spin-polarised): from 5 s (bands at 11 k-points) to 8 s (bands at 74 k-points) on 4 vCPUs (AMD EPYC), summing to 19 s.", "PBEsol+U DFPT permittivity and Born charges with their ground state (3 atoms, 7×7×7 k-mesh, 8×8×8 k-mesh for the field's response in a reduced basis, 12×12×12 k-mesh for the sum of the electric susceptibility, spin-polarised): 25 s on 4 vCPUs (AMD EPYC).", "phonopy, phonon spectrum and thermal properties from given force constants (3 atoms): 2 s on 4 vCPUs (AMD EPYC).", "phonopy, phonon density of states from given force constants (3 atoms): 7 s on 4 vCPUs (AMD EPYC).", "phonopy, phonon dispersion from given force constants (3 atoms): 2 s on 4 vCPUs (AMD EPYC).", "Together these used 4.5 vCPU-hours."]}}